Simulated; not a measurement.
{"formula": "V3Cr2", "space_group": "I4/mmm", "property": "electric field gradients and quadrupole couplings", "method": {"name": "r²SCAN", "program": "dft", "known_error": "In our tests on 74 crystals, none a known magnet or with a U, 83 quadrupole couplings lay typically 10% from the measured ones, but small ones can be far off, and in four salts with nearly degenerate d orbitals Fe's Mössbauer splittings were mostly 1.6 to 3 times too large."}, "notes": ["The gradients are for atoms at rest. Vzz is the tensor's principal value of largest size. A coupling is the size of eQVzz/h, for the isotope's tabulated quadrupole moment Q (Stone, IAEA, INDC(NDS)-0833, 2021). A site's number counts its element's sites in the structure's order.", "The gradients are those of the magnetic state, whose order, uneven filling of the orbitals or slight distortion can give a site a gradient or an asymmetry that the structure's symmetry forbids. Where it makes a site's atoms differ, the largest is given. An NQR line leaves out the hyperfine field of that order, which would split it.", "The remaining notes are on the crystal's structure and ground state.", "r²SCAN puts the magnetic metals Cr, Fe and Co too low in energy beside many of their compounds, so one that has been made can seem unstable, most of all where that element is among its competing phases.", "r²SCAN can give a metal moments that are too large, or that the real one lacks, and can choose the wrong order."], "caution": "Some of these results are doubtful; see the notes after them.", "values": {"sites": {"V1": {"Vzz_1e21_V_per_m2": -0.52, "asymmetry": 0.0, "Vzz_axis": "along c", "isotope": "51V", "quadrupole_coupling_size_MHz": 0.659, "highest_NQR_line_MHz": 0.141}, "V2": {"Vzz_1e21_V_per_m2": 0.05, "asymmetry": 0.0, "Vzz_axis": "along c", "isotope": "51V", "quadrupole_coupling_size_MHz": 0.057, "highest_NQR_line_MHz": 0.012}, "Cr": {"Vzz_1e21_V_per_m2": 0.25, "asymmetry": 0.0, "isotope": "53Cr", "quadrupole_coupling_size_MHz": 0.89, "highest_NQR_line_MHz": 0.445}}}, "structure": {"cell": {"a": 2.929, "c": 14.729}, "sites": [["V", "2a", 0, 0, 0], ["V", "4e", 0, 0, 0.1969], ["Cr", "4e", 0, 0, 0.4]], "relaxed_in": "r²SCAN", "starting_structure": "a calculated one from the Alexandria database"}, "ground_state": {"method": "r²SCAN", "program": "dft", "energy_above_hull_meV_per_atom": 19, "magnetic_order": "ferrimagnetic"}, "notes_on_the_results": {"notes": ["By Löwdin's projections, V1's d orbitals hold 3.93 electrons, and dxy + dx²−y² − (dxz + dyz)/2 − dz² is 0.00, with z along the axis of Vzz; V2's d orbitals hold 3.99 electrons, and dxy + dx²−y² − (dxz + dyz)/2 − dz² is 0.00, with z along the axis of Vzz. These counts move charge from anions to cations, so they compare only between sites with like neighbours, and to about 0.03 electron. A positive imbalance makes Vzz more positive, but uneven p orbitals, which aren't counted, often outweigh it.", "At Cr, a coarser mesh of k-points may change the gradient by up to a quarter, or by 0.04 × 10²¹ V/m² where it is small."]}, "run_times": {"this_property": ["r²SCAN single point with electric field gradients (5 atoms, 6,400 k-points, spin-polarised): 46 s on 16 vCPUs (AMD EPYC).", "r²SCAN single point with electric field gradients (5 atoms, 2,700 k-points, spin-polarised): 83 s on 4 vCPUs (AMD EPYC).", "r²SCAN single point (5 atoms, 1,600 k-points, spin-polarised): 68 s on 4 vCPUs (AMD EPYC).", "Together these used 22 vCPU-minutes."]}}